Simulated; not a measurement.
{"formula": "Ba(BF4)2", "space_group": "C2/m", "property": "band gap", "method": {"name": "HSE06, without phonons or spin–orbit coupling, but for the values that name the coupling", "program": "dft", "known_error": "In our tests on 19 halides to which it gave over 6 eV, HSE06 was 2 eV narrower than the measured gap on average."}, "notes": ["Coordinates of k are in the reciprocal axes of the conventional cell."], "values": {"band_gap_eV": 10.62, "gap_type": "indirect, but nearly direct", "valence_top_at": "zone-boundary point k = (0, 0, 0.5)", "conduction_bottom_at": "Γ", "least_direct_gap_eV": 10.64, "least_direct_gap_at": "Γ", "band_gap_with_spin_orbit_eV": 10.62}, "structure": {"cell": {"a": 12.536, "b": 5.024, "c": 4.749, "beta": 112.01}, "sites": [["Ba", "2a", 0, 0, 0], ["B", "4i", 0.348, 0, 0.2876], ["F", "4i", 0.2292, 0, 0.1423], ["F", "4i", 0.4003, 0, 0.0691], ["F", "8j", 0.1153, 0.2711, 0.5342]], "relaxed_in": "r²SCAN", "starting_structure": "a measured one from the Crystallography Open Database"}, "ground_state": {"method": "r²SCAN", "program": "dft", "energy_above_hull_meV_per_atom": 0, "band_gap_eV": 9.16, "magnetic_order": "none"}, "notes_on_the_results": {"notes": ["Spin–orbit coupling doesn't change the gap in r²SCAN on this structure, and so is taken not to change HSE06's."]}, "run_times": {"this_property": ["HSE06 single point with band energies (11 atoms, 32 k-points, bands at 1 k-point): 55 s on 16 vCPUs (Intel Xeon).", "r²SCAN+SOC single point with band energies (11 atoms, 64 k-points, with a search for the band edges): 90 s on 16 vCPUs (Intel Xeon).", "Together these used 39 vCPU-minutes.", "Of these, the runs added for a study of the band edges with spin–orbit coupling used 24 vCPU-minutes."]}}